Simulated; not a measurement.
{"material": "amorphous LaPO₄ on 4H-SiC", "family": "amorphous insulators on GaN and silicon carbide", "design": {"channel": "4H-SiC", "host": "La", "guest": "P", "share": 0.5, "nitrogen": 0}, "what": "one cell of amorphous LaPO₄", "formula": "La17O68P17", "method": "Quenched from the melt with the learned potential PET-MAD, which also gave the vibrations, and relaxed with its cell in r²SCAN (our DFT code). The gap with vibrations is from one snapshot, so its difference from the gap at rest is noisy. A gap is at Γ. It passes over one filled level for every 20 anions, and up to as many empty ones that are spread over fewer than ten atoms. The optical permittivity is from r²SCAN in VASP.", "check_against_measurements": {"summary": "Barriers for holes were compared with 18 photoemission values from three groups, mostly of simple oxides on GaN. A change of insulator within one group's values was 0.63 eV off, against 1.03 eV for predicting no change, but among the metal oxides alone it was hardly better than predicting no change. Barriers for electrons failed the same check (1.6 eV off, no better than no change), and oxynitrides, the interface's own dipole and the other properties are unchecked.", "properties": {"barrier for holes": {"bar": "missed, with an error in a change of 0.63 eV, where 0.5 was allowed and predicting no change gives 1.03", "least_change_taken_as_resolved": "0.65 eV"}}, "failed": {"barrier for electrons": "an error in a change of 1.63 eV, against a bar of 0.50 and 1.60 for predicting no change"}}, "known_limit": "Against 12 measured cases on GaN and SiC, ten of this method's conduction edges were within about 0.8 eV, as often high as low. MgO's was about 3 eV too low, and that of an oxide of Al and Ti 1.5 eV too high. So a change in the barrier for electrons between insulators was no better than predicting none.", "caveats": ["By our own rule, a cell is partly crystallised if its cations' strongest Bragg peak is over half a perfect crystal's. Glassy ones have 0.15 to 0.4 of it, and some lie between.", "The hybrid's gaps of these glasses can miss those of real films by about 2 eV either way. Silica's is 9.9 eV against a measured 8.9 (Afanas'ev and Stesmans, 2000), and MgO's barriers on GaN are 2.3 eV for holes and 0.1 for electrons, against a measured 1.2 and 2.8 (Supardan and colleagues, 2019)."], "quench_ps": 14.1, "partly_crystallised": false, "density_g_cm3": 4.318, "optical_permittivity_zz": 2.991, "gap_ev": {"r2scan": 4.665, "hse06": 6.193, "dielectric_dependent_pbe0": 7.739, "dielectric_dependent_pbe0_with_vibrations": 7.356}, "cations": {"La": {"anions_around": 7.647, "median_bond_angstrom": 2.573}, "P": {"anions_around": 4.0, "median_bond_angstrom": 1.533}}, "largest_force_left_ev_angstrom": 0.034, "structure_from_learned_potential": {"lattice_angstrom": [[11.484, 0.0, 0.0], [0.0, 11.484, 0.0], [0.0, 0.0, 11.484]], "sites_fractional": [["O", 0.9219, 0.9544, 0.8623], ["O", 0.3189, 0.9274, 0.8366], ["O", 0.5033, 0.8778, 0.9465], ["O", 0.9587, 0.3446, 0.6037], ["P", 0.1959, 0.7436, 0.066], ["O", 0.0179, 0.3599, 0.9862], ["O", 0.5434, 0.4379, 0.5854], ["O", 0.232, 0.6151, 0.0923], ["O", 0.9533, 0.5273, 0.1626], ["P", 0.9361, 0.536, 0.2965], ["La", 0.065, 0.501, 0.5539], ["La", 0.8797, 0.2113, 0.4791], ["O", 0.1693, 0.7368, 0.9312], ["O", 0.088, 0.9948, 0.9882], ["La", 0.5021, 0.2529, 0.4528], ["O", 0.7382, 0.5365, 0.5486], ["O", 0.4616, 0.6963, 0.4934], ["La", 0.8451, 0.325, 0.1462], ["P", 0.9149, 0.643, 0.8148], ["O", 0.8455, 0.6352, 0.3098], ["O", 0.3515, 0.6592, 0.3043], ["O", 0.238, 0.0292, 0.2068], ["O", 0.9224, 0.7554, 0.7472], ["O", 0.5054, 0.9286, 0.7313], ["La", 0.2713, 0.4716, 0.2717], ["O", 0.8978, 0.9683, 0.0836], ["La", 0.058, 0.0304, 0.244], ["P", 0.5561, 0.4723, 0.2377], ["O", 0.3058, 0.8174, 0.077], ["O", 0.605, 0.5929, 0.267], ["O", 0.2984, 0.2549, 0.3202], ["O", 0.1484, 0.1084, 0.7699], ["O", 0.4649, 0.0159, 0.4737], ["O", 0.2063, 0.3811, 0.0867], ["P", 0.612, 0.146, 0.994], ["La", 0.1567, 0.5171, 0.9147], ["O", 0.6469, 0.9033, 0.5425], ["La", 0.4473, 0.6252, 0.9948], ["P", 0.2093, 0.2425, 0.4195], ["P", 0.1972, 0.2175, 0.8261], ["P", 0.5874, 0.9737, 0.4457], ["O", 0.4781, 0.4276, 0.3392], ["La", 0.3571, 0.0671, 0.652], ["O", 0.8873, 0.8827, 0.314], ["O", 0.3298, 0.2138, 0.8194], ["P", 0.9204, 0.8694, 0.4435], ["P", 0.1581, 0.8169, 0.5298], ["La", 0.4886, 0.3638, 0.7759], ["P", 0.9558, 0.0225, 0.9735], ["O", 0.787, 0.4217, 0.9489], ["O", 0.2762, 0.5684, 0.4843], ["O", 0.6764, 0.8691, 0.0763], ["O", 0.0892, 0.7827, 0.134], ["O", 0.992, 0.5457, 0.7628], ["O", 0.9517, 0.6566, 0.9421], ["O", 0.2671, 0.7889, 0.456], ["O", 0.5921, 0.2362, 0.9037], ["O", 0.5098, 0.1011, 0.0641], ["O", 0.7118, 0.3819, 0.7074], ["O", 0.7214, 0.6189, 0.0274], ["O", 0.3481, 0.4977, 0.882], ["O", 0.0504, 0.5707, 0.3572], ["P", 0.678, 0.4235, 0.5843], ["La", 0.8759, 0.7302, 0.1199], ["O", 0.5984, 0.8955, 0.3364], ["P", 0.3472, 0.6699, 0.4357], ["O", 0.8577, 0.7759, 0.5088], ["O", 0.1808, 0.9274, 0.5983], ["O", 0.7845, 0.5968, 0.8157], ["O", 0.9131, 0.9857, 0.5066], ["O", 0.2813, 0.2149, 0.5293], ["O", 0.1424, 0.3309, 0.7878], ["O", 0.1086, 0.1553, 0.4055], ["O", 0.1195, 0.7213, 0.6101], ["O", 0.0608, 0.8425, 0.4323], ["O", 0.7003, 0.8301, 0.8583], ["O", 0.4204, 0.7328, 0.8085], ["O", 0.6524, 0.3851, 0.2089], ["O", 0.9242, 0.1493, 0.9584], ["O", 0.7023, 0.325, 0.4946], ["La", 0.6638, 0.6909, 0.4347], ["P", 0.1116, 0.2947, 0.0545], ["O", 0.466, 0.483, 0.1364], ["O", 0.8644, 0.1567, 0.2748], ["O", 0.5959, 0.5176, 0.8861], ["O", 0.7109, 0.1731, 0.0776], ["La", 0.314, 0.0266, 0.0448], ["O", 0.6604, 0.0307, 0.9216], ["La", 0.7307, 0.0235, 0.2243], ["La", 0.8896, 0.2952, 0.7854], ["P", 0.6423, 0.8961, 0.9529], ["La", 0.7826, 0.9506, 0.6933], ["O", 0.0608, 0.2274, 0.1543], ["O", 0.4928, 0.2067, 0.6421], ["O", 0.8314, 0.1359, 0.6778], ["O", 0.1759, 0.2054, 0.9669], ["La", 0.1046, 0.8802, 0.7982], ["O", 0.155, 0.3658, 0.4296], ["O", 0.8955, 0.4161, 0.34], ["P", 0.4354, 0.8611, 0.8184], ["P", 0.7214, 0.5341, 0.9257], ["O", 0.6592, 0.087, 0.4172]]}, "structure_after_r2scan": {"lattice_angstrom": [[11.179, 0.316, -0.116], [0.316, 11.302, 0.184], [-0.116, 0.184, 12.116]], "sites_fractional": [["O", 0.9122, 0.9451, 0.891], ["O", 0.319, 0.9349, 0.8343], ["O", 0.4977, 0.8823, 0.9562], ["O", 0.944, 0.33, 0.5939], ["P", 0.1845, 0.7287, 0.0388], ["O", 0.0379, 0.3712, 0.0003], ["O", 0.5383, 0.4401, 0.5806], ["O", 0.2201, 0.5951, 0.0635], ["O", 0.9257, 0.5298, 0.165], ["P", 0.9351, 0.5898, 0.2772], ["La", 0.9947, 0.5136, 0.5295], ["La", 0.8729, 0.182, 0.496], ["O", 0.1615, 0.7339, 0.9094], ["O", 0.0956, 0.9922, 0.9845], ["La", 0.4931, 0.2662, 0.4606], ["O", 0.7413, 0.5358, 0.5568], ["O", 0.4922, 0.6742, 0.464], ["La", 0.8532, 0.323, 0.1276], ["P", 0.8945, 0.6368, 0.798], ["O", 0.8687, 0.7153, 0.2591], ["O", 0.3489, 0.6635, 0.2975], ["O", 0.2463, 0.0059, 0.2132], ["O", 0.8956, 0.7589, 0.7447], ["O", 0.5203, 0.9334, 0.7506], ["La", 0.262, 0.4795, 0.2671], ["O", 0.9095, 0.9799, 0.0981], ["La", 0.0692, 0.034, 0.2661], ["P", 0.5673, 0.4708, 0.2297], ["O", 0.2984, 0.7946, 0.0575], ["O", 0.6177, 0.5896, 0.2576], ["O", 0.2901, 0.2663, 0.3447], ["O", 0.1318, 0.1067, 0.7768], ["O", 0.4681, 0.0214, 0.4777], ["O", 0.2384, 0.3518, 0.0995], ["P", 0.6006, 0.1548, 0.0001], ["La", 0.1457, 0.5127, 0.8852], ["O", 0.6652, 0.9196, 0.5511], ["La", 0.4376, 0.6079, 0.9827], ["P", 0.1941, 0.2584, 0.4344], ["P", 0.1899, 0.2118, 0.8269], ["P", 0.5977, 0.9826, 0.4532], ["O", 0.4927, 0.4215, 0.3253], ["La", 0.3583, 0.067, 0.6476], ["O", 0.8963, 0.951, 0.391], ["O", 0.3221, 0.2091, 0.8026], ["P", 0.9421, 0.8677, 0.4873], ["P", 0.1822, 0.7936, 0.5438], ["La", 0.4811, 0.3603, 0.7632], ["P", 0.9592, 0.0233, 0.985], ["O", 0.7944, 0.4138, 0.9323], ["O", 0.3093, 0.5421, 0.4631], ["O", 0.6666, 0.8854, 0.0963], ["O", 0.0737, 0.769, 0.0991], ["O", 0.9671, 0.5406, 0.7374], ["O", 0.9453, 0.6332, 0.9167], ["O", 0.2908, 0.7681, 0.4711], ["O", 0.5851, 0.2467, 0.9099], ["O", 0.4917, 0.1141, 0.0582], ["O", 0.7078, 0.3766, 0.7031], ["O", 0.7042, 0.6048, 0.0101], ["O", 0.3401, 0.489, 0.8644], ["O", 0.0643, 0.5939, 0.3191], ["P", 0.6767, 0.4231, 0.5844], ["La", 0.8624, 0.7397, 0.0656], ["O", 0.6152, 0.9023, 0.353], ["P", 0.3681, 0.6523, 0.4219], ["O", 0.8883, 0.7488, 0.494], ["O", 0.2121, 0.8951, 0.6178], ["O", 0.7609, 0.5983, 0.8071], ["O", 0.9434, 0.9353, 0.5944], ["O", 0.2659, 0.2348, 0.5436], ["O", 0.1202, 0.326, 0.7925], ["O", 0.1053, 0.1587, 0.4198], ["O", 0.1316, 0.692, 0.6062], ["O", 0.0831, 0.8476, 0.454], ["O", 0.709, 0.8263, 0.9019], ["O", 0.4374, 0.7367, 0.8153], ["O", 0.6691, 0.3826, 0.2], ["O", 0.9222, 0.1531, 0.9589], ["O", 0.7051, 0.3263, 0.4987], ["La", 0.6897, 0.6838, 0.4081], ["P", 0.1338, 0.2885, 0.0577], ["O", 0.4719, 0.4878, 0.1352], ["O", 0.8692, 0.1725, 0.2748], ["O", 0.5856, 0.5, 0.8753], ["O", 0.7017, 0.1721, 0.0828], ["La", 0.3091, 0.008, 0.0525], ["O", 0.6512, 0.0352, 0.9325], ["La", 0.7414, 0.0328, 0.2386], ["La", 0.8903, 0.2854, 0.7773], ["P", 0.6361, 0.9038, 0.9755], ["La", 0.7553, 0.9497, 0.7247], ["O", 0.0747, 0.2107, 0.1422], ["O", 0.4948, 0.2007, 0.6421], ["O", 0.8248, 0.1268, 0.6854], ["O", 0.1883, 0.2018, 0.9614], ["La", 0.0936, 0.8929, 0.789], ["O", 0.1229, 0.3787, 0.4268], ["O", 0.8646, 0.5256, 0.3673], ["P", 0.4407, 0.8665, 0.8276], ["P", 0.7118, 0.5239, 0.9124], ["O", 0.6589, 0.1006, 0.4186]]}, "run_times": ["r²SCAN and HSE06 on the channel's crystal in our DFT code (8 atoms): 8 s on 16 vCPUs (Intel Xeon).", "melt, quench and vibrations of the glass with PET-MAD, 6 runs (102 atoms): 2,076 to 2,611 s each on 4 vCPUs (AMD EPYC).", "r²SCAN relaxation of the glass in our DFT code, 6 runs (102 atoms): 250 to 768 s each on 16 vCPUs (AMD EPYC, Intel Xeon).", "levels of the glass in our DFT code, once with HSE06 and twice with dielectric-dependent PBE0, 6 runs (102 atoms): 249 to 305 s each on 16 vCPUs (AMD EPYC).", "melt and quench of the insulator on the channel with PET-MAD, 10 runs (276 atoms): 1,355 to 2,078 s each on 16 vCPUs (AMD EPYC).", "r²SCAN relaxation of the stack in our DFT code, 10 runs (372 atoms): 256 to 1,063 s each on 16 vCPUs (AMD EPYC, Intel Xeon)."]}